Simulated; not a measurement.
{"formula": "LaCuAgZn3", "space_group": "P-6m2", "property": "optical response and colour of a metal", "method": {"name": "r²SCAN", "program": "dft", "known_error": "In our tests on 21 metals, its reflectance near 633 nm missed the measured one by 4 percentage points in the median, but by 19 to 28 in copper, TiN and AuAl₂, and in an earlier test by 38 in VN."}, "notes": ["The spectrum is that of independent particles, without local fields or spin–orbit coupling. The free electrons' damping isn't calculated, but taken as 0.1 eV. The transitions between bands are smeared by 0.1 eV, and their lifetimes, which would smooth peaks and dips, are left out.", "A reflectance is a flat surface's at normal incidence, and the colour is that of its mirror reflection in daylight. They and ε are means over polarisations. The film is free-standing and has that mean ε, and the sunlight is AM1.5G. The sphere is far smaller than the wavelength, and a value for a range is a mean over photon energy. The dip is the lowest clear local minimum from 390 to 750 nm, and its place is only rough.", "r²SCAN misplaces the f levels of La, so the transitions from or to them are unreliable.", "The lowest plasmon is taken as the first energy at which ε₁ rises through zero with an ε₂ under 2, or under 5 if that zero is sharp. The strongest peak of energy loss can lie far higher. Over 8 eV ε₁ often grazes zero, so the plasmon can be many eV wide, and another zero could have counted. Its energy hasn't been tested against measurement."], "structure": {"cell": {"a": 5.376, "c": 4.329}, "sites": [["La", "1a", 0, 0, 0], ["Cu", "1c", "1/3", "2/3", 0], ["Ag", "1e", "2/3", "1/3", 0], ["Zn", "3k", 0.4945, 0.5055, 0.5]], "relaxed_in": "r²SCAN", "starting_structure": "a calculated one from the Open Quantum Materials Database"}, "values": {"unscreened_plasma_energy_of_free_electrons_eV": 5.1, "least_unscreened_plasma_energy_over_polarisations_eV": 4.94, "polarisation_of_plasmon_and_onset": "none, as they are those of the mean ε", "lowest_plasmon_eV": 12.01, "interband_onset_eV": null, "reflectance_percent": {"450 nm": 59, "550 nm": 62, "633 nm": 58, "650 nm": 60}, "permittivity_at_633_nm": {"ε1": -5.6, "ε2": 15}, "dip_in_reflectance": {"wavelength_nm": 600, "reflectance_percent": 56}, "interband_ε2": {"0.5 eV": 71, "0.75 eV": 59, "1 eV": 36, "1.25 eV": 25, "1.5 eV": 21, "2 eV": 15, "3 eV": 6.5, "5 eV": 7.5}, "plasmonic_quality_−ε1/ε2_at_633_nm": 0.38, "colour_CIELAB": {"L*": 82, "a*": -5, "b*": 2, "C*": 5}, "sunlight_absorbed_by_an_opaque_piece_percent": 34, "daylight_through_a_10_nm_film_percent": 27, "width_of_hyperbolic_range_eV": 0.0, "absorption_of_a_small_sphere_in_water_um2_per_um3": {"400 to 700 nm": 25, "700 to 1350 nm": 4.8}, "mean_interband_ε2_from_800_to_2500_nm": 41}, "ground_state": {"method": "r²SCAN", "program": "dft", "energy_above_hull_meV_per_atom": 16, "magnetic_order": "none"}, "notes_on_the_results": {"notes": ["The free electrons' plasma energy is 5.10 eV (4.9 across c and 5.4 along c). The mean ε₁ first rises through zero at 3.20 eV, but with an ε₂ of 7.2 that is too damped to count as a plasmon. The lowest zero that is sharp, or has little loss, is the plasmon at 12.01 eV.", "Up to 8 eV, the mean ε₂ of the transitions between bands has a local peak of 13 at 3.7 eV. It is already over 1 at 0.3 eV, the lowest energy that is looked at, so no onset is given. A clear window, in which it stays under 1 just above the plasmon, is looked for only where the plasmon lies under 5 eV.", "At 633 nm, depending on the polarisation, it reflects 57% across c and 61% along c, a contrast of 3 points by the unrounded values.", "Between 0.5 and 5 eV, a small sphere of it in water absorbs with its most prominent peak at 2.96 eV, where its cross-section for each volume is 50 μm² per μm³ and ε is −3.0 + 4.8i for the polarisation that absorbs most. By 5 eV that cross-section has risen further, to 72. The sphere's plasmon needs ε₁ near −3.5 and a small ε₂.", "From 3.93 eV to 4.55 eV, ε₁ is negative for one polarisation and positive for another, and that is the widest of several such stretches. But to count as hyperbolic it has to be larger in size than ε₂ in both, and no such range is 0.05 eV wide. Within that stretch it comes nearest at 4.32 eV, where ε is −4.2 + 8.5i across c and 2.4 + 8.6i along c."]}, "run_times": {"this_property": ["r²SCAN single point with independent-particle optics (6 atoms, 640 k-points, 89 bands, k·p interpolation between the k-points): 48 s on 4 vCPUs (AMD EPYC)."]}}